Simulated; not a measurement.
{"fragment": "CCHCHCHC", "formula": "C5H3", "covered_by": "O*, 12 in the cell, or 10.7 a nm²", "face": "Mo(110)", "about": "Part of a network of reactions for the thermal atomic layer deposition of Mo on itself. The slab was cut from the crystal at rev-vdW-DF2's lattice (a = 3.149 Å), and is 6.7 Å thick, with its lowest 50% of atoms held. In rev-vdW-DF2's tests of this slab with Cl, CO and an adatom, a finer k-mesh than the energies' moved an energy of adsorption by up to 0.03 eV (1.5%), a wider cell (where the site was the same) by 0.02 eV (0.8%), and more held layers by 0.02 eV (0.9%), where the percentages are of those energies' mean size. ", "method": "Plane-wave PAW DFT in our DFT code. rev-vdW-DF2 made the structures and vibrations, from starts that learned potentials proposed, and r²SCAN+rVV10, optB88-vdW and RPBE are single points on those structures. optB88-vdW is close kin to rev-vdW-DF2, so their agreement shows little. RPBE has no dispersion, so it binds large fragments too weakly, to the slab and to each other. A star marks what is adsorbed. Energies are electronic, with no zero-point energy unless they say so. PET-MAD ran with D3 dispersion. The slab is Mo64, with its lowest 32 atoms held, in a cell of 1.12 nm² by 22.5 Å, with a dipole correction. Its k-mesh is 2×2 shifted for structures and 3×3 for energies, which are extrapolated from a Gaussian smearing of 0.2 eV. Each energy had a search for lower electronic states. rev-vdW-DF2's also tested for a magnet, and the other methods have spin only where it found one. In a bond or a structure the slab's atoms are marked (s) and the layer's (l), and z is from the slab's highest atom under the layer alone. Atoms count as bonded within 1.22 times the sum of their covalent radii plus 0.1 Å, and hollows of different stacking aren't told apart. Wavenumbers are with the slab held still, so by the reduced mass the stretch of a bond to one of its atoms is too low, by up to about half where that atom is much the lighter. The layer is held still too, so the stretch of a heavy atom's bond to one of its light atoms can be several times too low. The layer's copies are spectators, and whatever the equation names is added to them. Every structure has that same count, which stay whole on the slab but are arranged anew, and its energy is taken against the layer alone, as its own search arranged it, which needn't be the lowest way. What is added can squeeze the spectators into the rest of a small cell, which can cost more than on a wide face at this coverage. Only a metal atom that is added, bare or in a complex, may bond to spectators, and not if one of its ligands is their like. Any other bond to one counts as another species, and so as another step. Whether such a layer would form, or last at a process's temperature, isn't tested here.", "the_layer_alone_in_rev-vdW-DF2": {"copies_by_their_bonds": {"O to 3 Mo": 11, "O to 4 Mo": 1}}, "known_errors": ["Against 9 binding energies of H, O and small molecules on Ru, Rh and Ir, derived from measurements, the mean absolute error was 0.33 eV (29% of the mean size) in rev-vdW-DF2, 0.49 (43%) in r²SCAN+rVV10, 0.33 (29%) in optB88-vdW and 0.29 (25%) in RPBE. In rev-vdW-DF2, all of them were too strong. RPBE's error is mostly that of NH₃ and two alkanes, which it binds too weakly or not at all. In rev-vdW-DF2, 7 differences between them of over 0.2 eV (0.61 on average) were 25% off, and 100% had the right sign. So rev-vdW-DF2 missed our pass mark (0.2 eV and 25%, with differences under 50% off and 85% right in sign). Trends between faces are barely tested. No measured case had a halogen, a precursor or a large ligand, or was on Mo or a compound.", "That check is of clean faces. Among spectators only two values were checked, water's binding among O on Ru and CO's barrier to burning among O on Rh (with 0.44 of a layer, against the measured 0.5), and the mean absolute error was 0.18 eV (20% of the mean size) in rev-vdW-DF2, 0.33 (37%) in r²SCAN+rVV10, 0.18 (21%) in optB88-vdW and 0.27 (30%) in RPBE. These are too few for a pass.", "A lower arrangement may exist. A fragment that is no step's reactant has seldom had such a start.", "Of 161 random states and tops on covered faces, a search twice as long from another seed found one lower by over 0.1 eV for 29 (18%), by 1.12 eV at most, and only a higher one for 25. It found one for 1 of the 2 that had none.", "In 14 random cases with no spin in the narrower cells, VASP's r²SCAN+rVV10 gave the saddles' heights over their two ends within 0.008 eV of this program's on average (1.0% of their mean size), and 0.04 eV at worst."], "search": "The learned potential PET-MAD relaxed 72 starts, and then 32 changes to the lowest. Some were set aside, as it bonded to a spectator (16 starts); it broke up (9 starts). Another learned potential relaxed the lowest again. DFT relaxed 2 of the proposed structures.", "reaction": "5 CH4(g) → CCHCHCHC* + 8.5 H2(g)", "its_energy_eV": {"covered": {"rev-vdW-DF2": 4.65, "r²SCAN+rVV10": 5.27, "optB88-vdW": 4.87, "RPBE": 6.82, "range": "2.17 eV, 40% of their mean size (0.62 eV without RPBE)", "signs": "agree"}, "clean": {"rev-vdW-DF2": 3.64, "r²SCAN+rVV10": 4.17, "optB88-vdW": 3.69, "RPBE": 5.27}}, "rise_from_the_clean_face_eV": {"rev-vdW-DF2": 1.01, "r²SCAN+rVV10": 1.1, "optB88-vdW": 1.18, "RPBE": 1.54, "range": "0.53 eV, 44% of their mean size (0.17 eV without RPBE)", "signs": "agree"}, "in_rev-vdW-DF2": {"bonded": "C to 4 Mo (×2); C to 2 Mo (×2); C to 1 Mo", "bonded_on_the_clean_face": "C to 3 Mo (×2); C to 1 Mo (×2)", "bonds_to_the_slab_Å": {"C1–Mo(s)": [2.11, 2.12, 2.21, 2.23], "C2–Mo(s)": [2.42, 2.55], "C4–Mo(s)": [2.39], "C6–Mo(s)": [2.37, 2.55], "C8–Mo(s)": [2.11, 2.15, 2.19, 2.22]}, "own_bonds_Å": {"C1–C2": 1.42, "C2–H3": 1.1, "C2–C4": 1.43, "C4–H5": 1.09, "C4–C6": 1.42, "C6–H7": 1.1, "C6–C8": 1.43}, "bader_charge_e": -1.77, "bader_charges_e": {"C1": -0.82, "C2": -0.13, "H3": 0.1, "C4": -0.1, "H5": 0.09, "C6": -0.15, "H7": 0.08, "C8": -0.83}, "work_function_eV": {"the_layer_alone": 5.94, "with_it": 5.46}, "wavenumbers_cm-1": "192 229 291 355 385 421 459 519 577 646 777 830 845 905 985 1099 1190 1196 1320 1388 1395 2955 2984 3087", "to_the_nearest_spectators_Å": ["H7–O(l) 2.55", "H3–O(l) 2.57", "C1–O(l) 2.75"], "structure_Å": "C1 0.00 0.00 0.90; C2 0.87 0.36 1.97; H3 1.49 -0.38 2.50; C4 1.01 1.72 2.37; H5 1.80 1.98 3.08; C6 0.13 2.75 1.92; H7 0.29 3.74 2.38; C8 -0.82 2.57 0.88; Mo(s) -0.74 -1.68 -0.14; Mo(s) -1.64 0.89 -0.10; Mo(s) 1.82 -0.88 -0.05; Mo(s) 1.03 1.73 -0.02; Mo(s) 0.03 4.36 -0.06; Mo(s) -2.52 3.46 -0.10; O(l) 0.52 5.92 1.10; O(l) 3.21 -1.72 1.14; O(l) 0.89 -2.60 0.90"}, "run_times": ["a search for a fragment's layers with the learned potential PET-MAD (89 atoms): 1,288 s on 16 vCPUs (AMD EPYC).", "anneals by molecular dynamics, and relaxations with a learned potential, and not DFT (76 atoms): 125 s on one shared H100.", "relaxations with a learned potential, and not DFT, 2 runs (76 to 84 atoms): 2 s each on one shared H100.", "rev-vdW-DF2 relaxation of a slab in our DFT code, 7 runs (76 to 84 atoms): 40 to 92 s each on 16 vCPUs (AMD EPYC).", "rev-vdW-DF2 single point on a slab in our DFT code, with a search for lower electronic states, 3 runs (76 to 84 atoms): 17 to 460 s each on 16 vCPUs (AMD EPYC, Intel Xeon).", "a search for a fragment's poses with the learned potential PET-MAD (72 atoms): 267 s on 16 vCPUs (AMD EPYC).", "a search for a fragment's poses among spectators with the learned potential PET-MAD (84 atoms): 297 s on 16 vCPUs (AMD EPYC).", "r²SCAN+rVV10 single point on a slab in our DFT code, with a search for lower electronic states, 2 runs (76 to 84 atoms): 117 to 188 s each on 16 vCPUs (AMD EPYC).", "optB88-vdW single point on a slab in our DFT code, with a search for lower electronic states, 2 runs (76 to 84 atoms): 35 to 107 s each on 16 vCPUs (AMD EPYC).", "RPBE single point on a slab in our DFT code, with a search for lower electronic states, 2 runs (76 to 84 atoms): 31 to 84 s each on 16 vCPUs (AMD EPYC, Intel Xeon).", "rev-vdW-DF2 force constants of an adsorbate by finite differences in our DFT code, 2 runs (84 atoms): 429 to 442 s each on 16 vCPUs (AMD EPYC)."]}